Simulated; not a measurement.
{"formula": "BaCrSe2", "space_group": "P4/nmm", "property": "orbital make-up of the electronic states", "method": {"name": "r²SCAN+rVV10, with Löwdin's projections of the states", "program": "our DFT code", "known_error": "In our tests on 61 crystals, our DFT code and VASP agreed within 0.05 eV on a centre and 1 point on a share nine times in ten, but another choice of orbitals often changes a share by 10 to 60% of itself, and typically moves a centre by 0.1 eV, or by 0.3 for an early metal's d and 0.7 for a metal's p."}, "notes": ["Our DFT code projects the states on free atoms' orbitals, made orthogonal by Löwdin's method, and our own script averages over energy, so counts and shares are approximate.", "A shell's centre is the mean energy of the middle 80% of its filled states, over all its element's atoms, and its marks are the means around their 10% and 90% points. Its count includes its share of the bonds, so a formally empty shell has one too.", "Energies are from the Fermi level, and states are counted down to −17 eV. A shell may have gaps between its marks, so its centre is a mean and needn't be a level. Weight in a distant band can pull a mark far out, and the centre too.", "Densities of states are of both spins, and are converged to about 5%, except beside narrow peaks and in dips. Those at the Fermi level are averaged over about 0.1 eV, so beside a steep edge they take in its tail.", "The rest of the states lies in shells that aren't named, such as most elements' outer s, or in no orbital, as between the atoms. Most metals' empty p shells aren't projected on, so their neighbours' counts and shares take in part of that weight.", "The empty d shell of Ba is projected on for the shares, and not for the counts.", "The d shell of Ba is wide enough to take in part of the neighbours' states, so its weight at the Fermi level can be too high.", "These states are calculated without spin–orbit coupling, which would split Ba 5p and Se 4p.", "The remaining notes are on the crystal's structure and ground state.", "r²SCAN+rVV10 can give a metal moments that are too large, or that the real one lacks, and can choose the wrong order.", "r²SCAN puts the magnetic metals Cr, Fe and Co too low in energy beside many of their compounds, so this crystal's energy above the hull may be too high."], "caution": "The crystal's structure or ground state is in some doubt; see the notes after the results.", "values": {"filled_shells": {"Ba 5p": {"electrons_per_atom": 6.0, "centre_eV": -14.06, "lower_mark_eV": -14.5, "upper_mark_eV": -13.3}, "Cr 3d": {"electrons_per_atom": 4.9, "centre_eV": -2.44, "lower_mark_eV": -5.1, "upper_mark_eV": -0.9}, "Se 4p": {"electrons_per_atom": 5.1, "centre_eV": -3.54, "lower_mark_eV": -5.7, "upper_mark_eV": -1.9}}, "states_at_the_fermi_level_per_eV_per_atom": 0.058, "mean_states_per_eV_per_atom_in_ranges_from_the_fermi_level": {"−1.5 to 0 eV": 0.35, "−0.3 to 0 eV": 0.084, "0 to 0.3 eV": 0.27, "0 to 1.5 eV": 0.25}, "shares_at_the_fermi_level_percent": {"Cr 3d": 58, "Se 4p": 30, "Ba 5d": 4, "the rest": 9}, "states_at_the_fermi_level_per_eV_per_atom_of_its_element": {"Ba 5d": 0.009, "Cr 3d": 0.13, "Se 4p": 0.034}}, "structure": {"origin_choice": 2, "cell": {"a": 4.8, "c": 9.439}, "sites": [["Ba", "2c", 0.25, 0.25, 0.3066], ["Cr", "2c", 0.25, 0.25, 0.912], ["Se", "2a", 0.75, 0.25, 0], ["Se", "2c", 0.25, 0.25, 0.6458]], "relaxed_in": "r²SCAN+rVV10", "starting_structure": "a calculated one from the Open Quantum Materials Database"}, "ground_state": {"method": "r²SCAN+rVV10", "program": "our DFT code", "energy_above_hull_meV_per_atom": 35, "magnetic_order": "antiferromagnetic"}, "notes_on_the_results": {"notes": ["Within 1.5 eV of the Fermi level the density of states, per eV and atom and averaged over about 0.1 eV, is highest (0.71) at −1.10 eV. It stays above half of that from −1.78 to −0.88 eV, which reaches beyond those 1.5 eV. Within 1.5 eV of the Fermi level it is lowest (0.035) at −0.05 eV.", "The remaining notes are on the crystal's structure and ground state.", "The ground state's bands, in r²SCAN+rVV10, touch or overlap only slightly, and that functional can close a real gap."]}, "run_times": {"this_property": ["Our DFT code, r²SCAN+rVV10 single point with density of states, 2 runs (16 atoms, 108 k-points, 784-point k-mesh for the density of states, spin-polarised): 42 to 54 s each on 16 vCPUs (AMD EPYC).", "Of these, the runs added for the analysis of the shells (methods run: r²SCAN+rVV10) used 11 vCPU-minutes.", "Of these, the runs added for the analysis of the Fermi level (methods run: r²SCAN+rVV10) used 14 vCPU-minutes.", "A calculation may also rest on runs that weren't added for it."]}}